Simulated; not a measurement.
{"formula": "MgAl2Se4", "space_group": "R-3m", "property": "point defect", "of": {"defect": "interstitial Al"}, "method": {"name": "HSE06 supercell at one k-point, with the atoms held where r²SCAN+rVV10 left them after a search in PBEsol, and corrected for its size", "program": "VASP 6.6.1, with our DFT code for the band gap and the permittivities, and pydefect 0.10.1 for the correction", "known_error": "This sort of defect wasn't checked systematically, but donors' levels deeper than 0.1 eV were 0.3 eV from measured ones on average, and anion vacancies' 0.5 eV."}, "notes": ["Charges from +3 to +1 were calculated, in a supercell of 49 atoms whose images lie 10.3 Å apart. There, at one mean-value k-point, away from Γ, VASP relaxed eight defect structures with PBEsol, and then, with r²SCAN+rVV10, the best at each charge that the defect held. A relaxation stops, often at its first step in the second functional, once it is predicted to gain under 4 meV more in the first or 8 meV in the second, and that gain is counted. One that runs out of steps may have up to 50 meV left. The size correction (after Kumagai and Oba) uses a static permittivity of 6.4 to 9.0 by axis.", "Each charge's spin was chosen at a k-point that splits degenerate levels, and in PBEsol unless another came close there, so a higher one may be the true one. Only its likeliest places were calculated, so a lower one may have been missed. Only the nearest neighbours are listed, so longer bonds may be left out.", "The remaining notes are on the crystal's structure and ground state.", "The gap in r²SCAN+rVV10 is typically 20 to 30% too narrow, by our tests."], "caution": "Some of these results are doubtful; see the notes after them.", "values": {"host_band_gap_eV": 2.08, "stable_charges": [3, 2, 1, 0], "further_charges_may_be_stable": true, "transition_levels": [{"charges": "+3/+2", "above_valence_band_eV": 0.62, "below_conduction_band_eV": 1.46}, {"charges": "+2/+1", "above_valence_band_eV": 0.68, "below_conduction_band_eV": 1.4}, {"charges": "+1/0", "above_valence_band_eV": 2.04, "below_conduction_band_eV": 0.04, "kind": "shallow donor"}]}, "structure": {"cell": {"a": 3.875, "c": 38.693}, "sites": [["Mg", "3a", 0, 0, 0], ["Al", "6c", 0, 0, 0.2372], ["Se", "6c", 0, 0, 0.1234], ["Se", "6c", 0, 0, 0.2962]], "relaxed_in": "r²SCAN+rVV10", "starting_structure": "a calculated one from the Materials Project"}, "ground_state": {"method": "r²SCAN+rVV10", "program": "our DFT code", "energy_above_hull_meV_per_atom": 23, "magnetic_order": "none"}, "notes_on_the_results": {"notes": ["VASP then ran HSE06 on three of the defect's structures and on the perfect cell, with the atoms held. Those are the states that were stable in r²SCAN or might become so, and the hybrid hasn't tested any other charge. The valence-band top is the perfect cell's highest level, moved by r²SCAN's step from its k-point to the true top, and the gap of 2.1 eV is HSE06's by our DFT code.", "As the Fermi level rises through the gap, the defect's charge goes from +3 to +2, then +1, then 0. (+3/+2) lies 0.62 eV above the valence-band top and 1.46 eV below the conduction-band bottom. (+2/+1) lies 0.68 eV above the valence-band top and 1.40 eV below the conduction-band bottom. (+1/0) is shallow: no supercell had that charge, and a hydrogen-like model with a calculated band mass of 0.21 free-electron masses binds it by roughly 0.044 eV. No negative state was found to be stable in the gap.", "Counting from the valence-band top, the study from r²SCAN+rVV10's energies, in the same gap, has (+3/+2) at 0.53 eV; (+2/+1) at 0.68 eV; (+1/0) shallow, about 0.044 eV from the conduction-band bottom by a hydrogen-like model.", "At a charge of +3, it has 4 Se at 2.31 to 2.50 Å. At a charge of +2, with one unpaired electron and 34% of the atoms' spin on one Al, it has 3 Se at 2.34 Å. At a charge of +1, it has 3 Se at 2.37 Å and 3 Al at 2.69 to 2.72 Å.", "No run was made at a charge of 0, so a deeper state there isn't ruled out. No run was made at a negative charge, since the search stops where PBEsol shows no level of the defect's own for more electrons, so such a state isn't ruled out. No search was made for a distortion that traps its electron on the host's atoms, and one so light is taken to stay free.", "A shallow level's depth isn't the hybrid's own, since the model takes its mass and permittivity from the study in r²SCAN. The charge +2 is stable by only 0.03 eV, which is within this method's error, so it may not be stable at all.", "The remaining notes are on the crystal's structure and ground state.", "The crystal lies 23 meV per atom above another structure of this formula, one built by analogy with a form of ZnAl₂Se₄, in space group I-4."]}, "run_times": {"this_property": ["Our DFT code, r²SCAN single point, 2 runs (7 atoms): 10 s (256 k-points) and 11 s (64 k-points) on 4 vCPUs.", "Our DFT code, r²SCAN single point with band energies, 3 runs (7 atoms): from 6 s (128 k-points, bands at 4 k-points) to 9 s (64 k-points, bands at 59 k-points) on 4 vCPUs, summing to 23 s.", "Our DFT code, HSE06 single point with band energies (7 atoms, 64 k-points, bands at 2 k-points): 21 s on 16 vCPUs (AMD EPYC).", "Our DFT code, r²SCAN DFPT Γ-point phonons, permittivity and Born charges with their ground state (7 atoms, 98 k-points, 392-point k-mesh for the density and further k-points of its own for the field's response): 3.4 min on 4 vCPUs (Intel Xeon Platinum 8259CL).", "pydefect, finite-size charge corrections, 14 runs: 2 to 3 s each on 4 vCPUs, summing to 29 s.", "Its runs, timed or not, include those on the perfect crystal, and the semilocal search for the defect's structures."]}}